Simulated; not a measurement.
{"formula": "Fe5O7", "space_group": "Cm", "property": "pair of antisites", "of": {"defect": "Fe and O on each other's sites", "charge": 0}, "method": {"name": "r²SCAN+U (U = 2.5 eV on Fe) supercell, relaxed in a fixed cell", "program": "dft", "known_error": "It wasn't checked against measurement; in our tests larger cells changed it by up to 0.52 eV, and may change it by more where the two atoms aren't neighbours or leave their sites."}, "notes": ["Those differ slightly, which adds to the error of any difference between the runs, and can by itself fail a check.", "Only the neutral defect was calculated, though in a crystal with a gap a charged one may cost less.", "An element's sites are numbered in the order in which the structure lists them.", "The remaining notes are on the crystal's structure and ground state.", "In our tests on oxides, the gap in r²SCAN with a U missed measured ones by 0.5 eV on average, and was about as often too wide as too narrow.", "r²SCAN+U can choose the wrong magnetic order, or give one to a crystal that really has none.", "With a U, an order of the d orbitals can distort a crystal far more than it really does."], "structure": {"cell": {"a": 9.618, "b": 2.882, "c": 8.766, "beta": 105.07}, "sites": [["Fe", "2a", 0, 0, 0], ["Fe", "2a", 0.1067, 0, 0.4027], ["Fe", "2a", 0.217, 0, 0.826], ["Fe", "2a", 0.4116, 0, 0.5965], ["Fe", "2a", 0.8072, 0, 0.222], ["O", "2a", 0.0619, 0, 0.6267], ["O", "2a", 0.1435, 0, 0.1956], ["O", "2a", 0.369, 0, 0.0423], ["O", "2a", 0.4572, 0, 0.3697], ["O", "2a", 0.6068, 0, 0.9084], ["O", "2a", 0.7631, 0, 0.4692], ["O", "2a", 0.844, 0, 0.7706]], "relaxed_in": "r²SCAN+U (U = 2.5 eV on Fe)", "starting_structure": "a calculated one from the Materials Project"}, "values": {"energy_to_exchange_two_nearby_atoms_eV": null}, "ground_state": {"method": "r²SCAN+U", "program": "dft", "energy_above_hull_meV_per_atom": 126, "magnetic_order": "ferrimagnetic"}, "notes_on_the_results": {"notes": ["Its energy isn't settled. Of the 23 atoms over 5.0 Å away, it moves 1 by more than the 0.5 Å that is allowed. The largest such move is Fe's 1.61 Å, so the supercell may be too small for it, or the crystal unstable. With both atoms back on their own sites, the supercell doesn't return to the crystal's state, but stays 0.41 eV above it. It changes how the orbitals are filled over 5.0 Å away, so the supercell has left the crystal's state. In a supercell of 96 atoms that repeats every 10.5 Å, the calculation gave 4.27 eV for the exchange of Fe1–O5 (2.05 Å). Relaxed again without the swap, the supercell stays 0.41 eV above the undistorted crystal, so the swap is set against the undistorted one, with only 0.05 eV taken off for that. The cell's net moment changed by +2.00 μB. A lone swap's energy in this crystal may be very different, so nothing here counts as a value. Fe1–O3 (2.01 Å), Fe5–O4 (2.21 Å), Fe4–O6 (2.13 Å), Fe2–O1 (2.12 Å), Fe1–O2 (1.90 Å), Fe3–O3 (2.07 Å), Fe3–O5 (2.03 Å), Fe5–O3 (2.32 Å), Fe2–O3 (3.68 Å), Fe4–O7 (2.31 Å), Fe3–O6 (3.57 Å), Fe2–O5 (4.57 Å), Fe1–O7 (2.17 Å), Fe4–O1 (2.01 Å), Fe5–O1 (3.75 Å), Fe3–O1 (1.98 Å), Fe3–O7 (2.03 Å), Fe4–O4 (2.14 Å), Fe5–O2 (2.10 Å), Fe5–O5 (2.92 Å), Fe5–O6 (2.31 Å), Fe2–O2 (1.94 Å), Fe2–O7 (3.72 Å), Fe4–O5 (2.89 Å), Fe4–O2 (3.78 Å), Fe3–O2 (3.49 Å), Fe4–O4 (3.59 Å), Fe5–O3 (4.69 Å), Fe2–O2 (3.47 Å), Fe1–O3 (3.47 Å), Fe4–O1 (3.44 Å), Fe3–O2 (4.53 Å), Fe5–O6 (3.70 Å), Fe4–O2 (4.75 Å), Fe5–O1 (4.73 Å), Fe2–O1 (3.58 Å), Fe3–O7 (3.49 Å), Fe3–O3 (3.55 Å), Fe5–O5 (4.70 Å), Fe3–O1 (3.50 Å), Fe3–O2 (4.74 Å), Fe1–O7 (3.61 Å), Fe1–O2 (3.45 Å) and Fe5–O2 (3.30 Å) don't count, since on relaxing one of the two atoms goes back to its own site, or to another site of its element, or a like atom takes the site that it left. But the exchange of Fe3–O5 (2.03 Å) then leaves another defect, with an atom of Fe 1.5 Å from the nearest Fe site. That takes only about 0.4 eV, on the relaxation's k-points and with no further check, so the crystal may disorder more easily than its swap suggests.", "The remaining notes are on the crystal's structure and ground state.", "The crystal's relaxation began in space group C2/m with 12 atoms in the primitive cell, and didn't keep that symmetry."]}, "run_times": {"this_property": ["The learned potential PET-OMat, relaxations of a supercell with an antisite pair, 2 runs (96 atoms): 4.5 min (38 defect positions) and 7.8 min (35 defect positions) on 16 vCPUs (AMD EPYC).", "r²SCAN+U relaxation in a fixed cell, 30 runs (96 atoms, 12 k-points, spin-polarised): from 6.0 min (8 steps) to 66 min (46 steps) on 16 vCPUs, summing to 14 h.", "r²SCAN+U single point, 13 runs (spin-polarised): from 32 s (12 atoms, 384 k-points) to 11 min (96 atoms, 12 k-points) on 16 vCPUs (AMD EPYC), summing to 59 min.", "r²SCAN+U single point (12 atoms, 96 k-points, spin-polarised): 38 s on 4 vCPUs (AMD EPYC).", "r²SCAN+U single point, 21 runs (96 atoms, 12 k-points, spin-polarised): 8.7 to 32 min each on 16 vCPUs (AMD EPYC), summing to 6.4 h.", "r²SCAN+U single point, 12 runs (96 atoms, 12 k-points, spin-polarised): 18 to 83 min each on 32 vCPUs, summing to 7.2 h.", "r²SCAN+U relaxation in a fixed cell, unconverged (96 atoms, 12 k-points, spin-polarised, 60 steps): 76 min on 16 vCPUs (AMD EPYC).", "r²SCAN+U single point, 18 runs (96 atoms, spin-polarised): from 2.8 min (12 k-points) to 29 min (48 k-points) on 16 vCPUs (AMD EPYC), summing to 2.4 h.", "r²SCAN+U relaxation in a fixed cell, with its SCF unconverged, 9 runs (96 atoms, 12 k-points, spin-polarised): 21 to 65 min each on 16 vCPUs (AMD EPYC), summing to 5.5 h.", "r²SCAN+U relaxation in a fixed cell, out of memory, 2 runs (96 atoms, 12 k-points, spin-polarised): 5 to 14 s each on 32 vCPUs (AMD EPYC).", "r²SCAN+U relaxation in a fixed cell, 34 runs (96 atoms, 12 k-points, spin-polarised): from 6.2 min (8 steps) to 49 min (31 steps) on 16 vCPUs (AMD EPYC), summing to 11 h.", "r²SCAN+U single point, with its SCF unconverged, 11 runs (96 atoms, 12 k-points, spin-polarised): 16 to 54 min each on 16 vCPUs, summing to 5.5 h.", "r²SCAN+U relaxation in a fixed cell, 5 runs (96 atoms, 12 k-points, spin-polarised): from 2.4 h (9 steps) to 5.2 h (16 steps) on 32 vCPUs, summing to 18 h.", "r²SCAN+U relaxation in a fixed cell, unconverged (96 atoms, 12 k-points, spin-polarised, 60 steps): 54 min on 16 vCPUs (AMD EPYC).", "Together these used 1581 vCPU-hours.", "Its runs, timed or not, include those on the perfect crystal."]}}